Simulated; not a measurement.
{"material": "monolayer α-In₂Se₃ (tetrahedral In down) on TaS₂", "family": "contacts to monolayer semiconductors", "design": {"channel": "tetra-down-In2Se3", "contact": "TaS2", "face": null}, "system": "monolayer α-In₂Se₃ (tetrahedral In down) on TaS₂", "channel": "α-In₂Se₃ (tetrahedral In down)", "contact": "TaS₂", "contact_structure": "2H", "contact_face": "(0001)", "method": "One unstrained sheet on a slab of the contact, relaxed in r²SCAN+rVV10 by our DFT code, with 0.1 eV of Gaussian smearing, from a structure that the learned potential PET-MAD had chosen and relaxed. The free sheet's HSE06 band edges, with spin–orbit shifts from r²SCAN in VASP, are placed by the electrostatic potential at the sheet's innermost atoms. The values are the cells' weighted mean.", "check_against_measurements": {"summary": "Against published spectra of 18 monolayers on clean conductors (such as those of Bruix et al.), hole barriers were 0.20 eV off (root mean square, and 0.64 at worst), and the change from one channel to another 0.13 eV off, while three monolayer transistors' electron barriers (Xing et al. and Liu et al.) were 0.16 to 0.63 eV under the calculated ones. The change from one contact to another is much less sure: in those spectra it was 0.23 eV off, no better than predicting no change (0.20), and in devices, mostly of thicker flakes that were calculated as one sheet, it was 0.34 eV off against 0.42, a gain that rests on one laboratory's series, with only 5 of 14 large calculated changes measured at half their size or more. One more measured contact gave no result, as its relaxation didn't settle. A later comparison, with one spectrum each of MoSSe, WSSe, PtTe₂, phosphorene, arsenene and PbI₂ (such as that of Sakano et al.), was worse: their hole barriers were 0.38 eV off (0.73 for phosphorene), and a change of channel 0.41 eV, against 0.73 for predicting none. Beyond those, only the dichalcogenides of Mo and W, PtSe₂, InSe and GaSe were compared. The other properties, the metallic compounds and most of the other contacts weren't.", "properties": {"electron barrier": {"bar": "missed, with an error of 0.23 eV in a change of contact in spectra, against 0.20 for predicting no change, though it met the bar in devices and, over all the spectra, for a change of channel", "least_change_taken_as_resolved": "0.45 eV"}, "hole barrier": {"bar": "missed, with an error of 0.23 eV in a change of contact in spectra, against 0.20 for predicting no change, though it met the bar in devices and, over all the spectra, for a change of channel", "least_change_taken_as_resolved": "0.45 eV"}}, "failed": {"a barrier's change between two contacts, against spectra": "an error in a change of 0.23 eV, against a bar of 0.40 and 0.20 for predicting no change, though it beat that against devices"}}, "limits": "This is an ideal, clean and static contact to an undoped sheet, unlike a metal that is evaporated straight onto one. The free sheet's edges are moved rigidly, which leaves out the contact's screening of the gap and the mixing of their states. Barriers read from transistors can be far lower. Only pure Fe, Co and Ni have spin, and no charge density wave is looked for, though a contact's free top layer can relax into one. The sheet can shift one thin slab's work function by up to about 0.3 eV.", "notes": ["its edges are moved with the potential at its middle, so once carriers enter a band that lies on one side, the barriers can be off by about 0.3 eV"], "definitions": "The electron barrier is the sheet's conduction edge less the Fermi level, and the hole barrier the Fermi level less its valence edge. The spacing is between the two facing planes of atoms. The work of separation parts the two without letting either relax.", "free_sheet": {"structure": "α", "lattice_A": [4.028, 4.028], "ionisation_energy_eV": 5.498, "electron_affinity_eV": 3.96}, "values": {"electron_barrier_eV": 1.335, "hole_barrier_eV": 0.202, "work_function_of_slab_underside_eV": 6.132, "vacuum_level_change_on_adding_sheet_eV": 0.537, "rigid_work_of_separation_J_per_m2": 0.26, "spacing_between_outer_planes_A": 3.342}, "cells": [{"contact_thickness": "2 layers", "contact_strains": [0.0026, 0.0026], "area_A2": 182.65, "weight": 1, "values": {"electron_barrier_eV": 1.335, "hole_barrier_eV": 0.202, "work_function_of_slab_underside_eV": 6.132, "vacuum_level_change_on_adding_sheet_eV": 0.537, "rigid_work_of_separation_J_per_m2": 0.26, "spacing_between_outer_planes_A": 3.342}, "largest_force_eV_per_A": 0.015, "structure_from_learned_potential": {"cell_A": [[-4.028, 13.953, 0.0], [-10.07, -10.465, 0.0], [0.0, 0.0, 33.399]], "symbols": ["Se", "In", "Se", "In", "Se", "Se", "In", "Se", "In", "Se", "Se", "In", "Se", "In", "Se", "Se", "In", "Se", "In", "Se", "Se", "In", "Se", "In", "Se", "Se", "In", "Se", "In", "Se", "Se", "In", "Se", "In", "Se", "Se", "In", "Se", "In", "Se", "Se", "In", "Se", "In", "Se", "Se", "In", "Se", "In", "Se", "Se", "In", "Se", "In", "Se", "Se", "In", "Se", "In", "Se", "Se", "In", "Se", "In", "Se", "S", "S", "S", "S", "S", "S", "S", "S", "S", "S", "S", "S", "S", "S", "S", "S", "S", "S", "S", "Ta", "Ta", "Ta", "Ta", "Ta", "Ta", "Ta", "Ta", "Ta", "Ta", "Ta", "Ta", "Ta", "Ta", "Ta", "Ta", "Ta", "Ta", "Ta", "S", "S", "S", "S", "S", "S", "S", "S", "S", "S", "S", "S", "S", "S", "S", "S", "S", "S", "S", "S", "S", "S", "S", "S", "S", "S", "S", "S", "S", "S", "S", "S", "S", "S", "S", "S", "S", "S", "Ta", "Ta", "Ta", "Ta", "Ta", "Ta", "Ta", "Ta", "Ta", "Ta", "Ta", "Ta", "Ta", "Ta", "Ta", "Ta", "Ta", "Ta", "Ta", "S", "S", "S", "S", "S", "S", "S", "S", "S", "S", "S", "S", "S", "S", "S", "S", "S", "S", "S"], "positions_A": [[-13.327, -0.939, 19.64], [-13.333, 1.395, 20.85], [-13.315, 1.396, 23.374], [-11.295, 0.227, 25.056], [-13.31, -0.921, 26.388], [-15.359, 2.556, 19.642], [-15.342, 4.878, 20.875], [-15.332, 4.878, 23.396], [-13.313, 3.715, 25.066], [-15.317, 2.544, 26.386], [-17.364, 6.058, 19.683], [-17.356, 8.379, 20.895], [-17.341, 8.383, 23.413], [-15.323, 7.201, 25.066], [-17.336, 6.047, 26.394], [-11.31, 2.576, 19.647], [-11.308, 4.882, 20.895], [-11.296, 4.886, 23.411], [-9.283, 3.715, 25.079], [-11.3, 2.547, 26.38], [-13.316, 6.028, 19.664], [-13.324, 8.368, 20.869], [-13.309, 8.373, 23.391], [-11.298, 7.203, 25.084], [-13.314, 6.038, 26.387], [-15.34, 9.534, 19.658], [-15.36, 11.85, 20.894], [-15.338, 11.851, 23.411], [-13.31, 10.692, 25.075], [-15.312, 9.52, 26.399], [-9.309, 6.04, 19.648], [-9.302, 8.368, 20.865], [-9.292, 8.37, 23.387], [-7.27, 7.204, 25.055], [-9.275, 6.044, 26.386], [-11.312, 9.538, 19.641], [-11.318, 11.854, 20.878], [-11.296, 11.859, 23.397], [-9.28, 10.69, 25.074], [-11.294, 9.53, 26.388], [-13.348, 13.002, 19.676], [-13.334, 15.345, 20.864], [-13.311, 15.351, 23.385], [-11.296, 14.179, 25.074], [-13.312, 13.02, 26.382], [-5.268, 6.037, 19.65], [-5.266, 8.364, 20.879], [-5.245, 8.364, 23.398], [-3.239, 7.203, 25.118], [-5.267, 6.038, 26.393], [-7.273, 9.539, 19.675], [-7.295, 11.866, 20.886], [-7.277, 11.87, 23.404], [-5.256, 10.689, 25.057], [-7.265, 9.525, 26.379], [-9.306, 13.02, 19.648], [-9.303, 15.337, 20.891], [-9.281, 15.342, 23.409], [-7.27, 14.18, 25.103], [-9.288, 13.012, 26.397], [-11.301, 16.496, 19.652], [-11.315, 18.829, 20.864], [-11.3, 18.833, 23.387], [-9.283, 17.668, 25.076], [-11.297, 16.505, 26.387], [-9.786, -7.129, 16.322], [-6.698, -5.864, 16.334], [-9.349, -3.835, 16.345], [-11.991, -1.821, 16.339], [-6.277, -2.557, 16.338], [-8.915, -0.522, 16.31], [-11.577, 1.47, 16.329], [-3.205, -1.273, 16.34], [-5.854, 0.757, 16.336], [-8.514, 2.773, 16.328], [-11.153, 4.791, 16.346], [-0.123, 0.023, 16.339], [-2.769, 2.027, 16.314], [-5.43, 4.053, 16.344], [-8.065, 6.079, 16.328], [-2.367, 5.332, 16.332], [-5.008, 7.374, 16.33], [-7.668, 9.374, 16.303], [-4.589, 10.668, 16.343], [-8.609, -5.608, 14.782], [-5.546, -4.329, 14.77], [-8.184, -2.311, 14.78], [-10.835, -0.294, 14.773], [-5.114, -1.022, 14.79], [-7.758, 1.005, 14.771], [-10.42, 3.016, 14.786], [-2.034, 0.253, 14.78], [-4.688, 2.282, 14.781], [-7.336, 4.299, 14.782], [-9.985, 6.316, 14.788], [-9.033, -8.913, 14.788], [-1.618, 3.568, 14.768], [-4.271, 5.587, 14.788], [-6.911, 7.604, 14.766], [-11.26, -3.598, 14.792], [-3.836, 8.896, 14.79], [-6.49, 10.912, 14.778], [-13.488, 1.729, 14.788], [-9.774, -7.143, 13.228], [-6.704, -5.866, 13.23], [-9.357, -3.839, 13.235], [-12.003, -1.826, 13.234], [-6.279, -2.549, 13.231], [-8.925, -0.535, 13.222], [-11.581, 1.485, 13.231], [-3.209, -1.27, 13.233], [-5.849, 0.75, 13.231], [-8.51, 2.775, 13.228], [-11.157, 4.79, 13.238], [-0.127, 0.016, 13.235], [-2.781, 2.029, 13.224], [-5.43, 4.056, 13.234], [-8.083, 6.07, 13.227], [-2.362, 5.345, 13.232], [-4.999, 7.363, 13.229], [-7.657, 9.382, 13.218], [-4.58, 10.664, 13.235], [-10.388, -5.385, 10.106], [-7.314, -4.1, 10.106], [-9.964, -2.081, 10.106], [-12.614, -0.061, 10.106], [-6.89, -0.796, 10.106], [-9.54, 1.224, 10.106], [-12.19, 3.243, 10.106], [-3.816, 0.49, 10.106], [-6.466, 2.509, 10.106], [-9.116, 4.528, 10.106], [-7.738, -7.405, 10.106], [-0.742, 1.775, 10.106], [-3.392, 3.794, 10.106], [-6.042, 5.814, 10.106], [-8.692, 7.833, 10.106], [-2.968, 7.099, 10.106], [-5.618, 9.118, 10.106], [-4.24, -2.815, 10.106], [-5.194, 12.423, 10.106], [-8.48, -5.63, 8.56], [-5.406, -4.345, 8.56], [-8.056, -2.326, 8.56], [-10.706, -0.306, 8.56], [-4.982, -1.04, 8.56], [-7.632, 0.979, 8.56], [-10.282, 2.999, 8.56], [-1.908, 0.245, 8.56], [-4.558, 2.264, 8.56], [-7.208, 4.284, 8.56], [-9.858, 6.303, 8.56], [-8.904, -8.935, 8.56], [-1.484, 3.549, 8.56], [-4.134, 5.569, 8.56], [-6.784, 7.588, 8.56], [-11.13, -3.611, 8.56], [-3.71, 8.874, 8.56], [-6.36, 10.893, 8.56], [-13.355, 1.714, 8.56], [-10.388, -5.385, 7.0], [-7.314, -4.1, 7.0], [-9.964, -2.081, 7.0], [-12.614, -0.061, 7.0], [-6.89, -0.796, 7.0], [-9.54, 1.224, 7.0], [-12.19, 3.243, 7.0], [-3.816, 0.49, 7.0], [-6.466, 2.509, 7.0], [-9.116, 4.528, 7.0], [-7.738, -7.405, 7.0], [-0.742, 1.775, 7.0], [-3.392, 3.794, 7.0], [-6.042, 5.814, 7.0], [-8.692, 7.833, 7.0], [-2.968, 7.099, 7.0], [-5.618, 9.118, 7.0], [-4.24, -2.815, 7.0], [-5.194, 12.423, 7.0]]}, "structure_after_dft": {"cell_A": [[-4.028, 13.953, 0.0], [-10.07, -10.465, 0.0], [0.0, 0.0, 33.399]], "symbols": ["Se", "In", "Se", "In", "Se", "Se", "In", "Se", "In", "Se", "Se", "In", "Se", "In", "Se", "Se", "In", "Se", "In", "Se", "Se", "In", "Se", "In", "Se", "Se", "In", "Se", "In", "Se", "Se", "In", "Se", "In", "Se", "Se", "In", "Se", "In", "Se", "Se", "In", "Se", "In", "Se", "Se", "In", "Se", "In", "Se", "Se", "In", "Se", "In", "Se", "Se", "In", "Se", "In", "Se", "Se", "In", "Se", "In", "Se", "S", "S", "S", "S", "S", "S", "S", "S", "S", "S", "S", "S", "S", "S", "S", "S", "S", "S", "S", "Ta", "Ta", "Ta", "Ta", "Ta", "Ta", "Ta", "Ta", "Ta", "Ta", "Ta", "Ta", "Ta", "Ta", "Ta", "Ta", "Ta", "Ta", "Ta", "S", "S", "S", "S", "S", "S", "S", "S", "S", "S", "S", "S", "S", "S", "S", "S", "S", "S", "S", "S", "S", "S", "S", "S", "S", "S", "S", "S", "S", "S", "S", "S", "S", "S", "S", "S", "S", "S", "Ta", "Ta", "Ta", "Ta", "Ta", "Ta", "Ta", "Ta", "Ta", "Ta", "Ta", "Ta", "Ta", "Ta", "Ta", "Ta", "Ta", "Ta", "Ta", "S", "S", "S", "S", "S", "S", "S", "S", "S", "S", "S", "S", "S", "S", "S", "S", "S", "S", "S"], "positions_A": [[-13.311, -0.938, 19.61], [-13.316, 1.394, 20.829], [-13.317, 1.394, 23.35], [-11.304, 0.231, 25.03], [-13.318, -0.926, 26.361], [-15.337, 2.552, 19.601], [-15.332, 4.876, 20.838], [-15.334, 4.878, 23.357], [-13.318, 3.718, 25.035], [-15.328, 2.554, 26.359], [-17.35, 6.053, 19.625], [-17.343, 8.376, 20.845], [-17.345, 8.376, 23.363], [-15.331, 7.207, 25.027], [-17.344, 6.047, 26.357], [-11.297, 2.572, 19.616], [-11.298, 4.881, 20.866], [-11.301, 4.882, 23.38], [-9.289, 3.718, 25.041], [-11.305, 2.552, 26.359], [-13.306, 6.031, 19.626], [-13.31, 8.37, 20.836], [-13.313, 8.369, 23.355], [-11.303, 7.207, 25.042], [-13.322, 6.044, 26.358], [-15.325, 9.538, 19.616], [-15.335, 11.855, 20.858], [-15.337, 11.855, 23.373], [-13.318, 10.694, 25.034], [-15.327, 9.528, 26.361], [-9.3, 6.042, 19.616], [-9.293, 8.37, 20.841], [-9.294, 8.369, 23.36], [-7.276, 7.206, 25.029], [-9.285, 6.046, 26.362], [-11.3, 9.537, 19.599], [-11.299, 11.856, 20.839], [-11.301, 11.856, 23.358], [-9.29, 10.696, 25.035], [-11.304, 9.534, 26.36], [-13.327, 13.013, 19.629], [-13.314, 15.349, 20.838], [-13.316, 15.348, 23.357], [-11.303, 14.182, 25.034], [-13.317, 13.021, 26.356], [-5.262, 6.042, 19.608], [-5.252, 8.365, 20.847], [-5.256, 8.365, 23.365], [-3.248, 7.206, 25.05], [-5.267, 6.041, 26.36], [-7.266, 9.536, 19.638], [-7.273, 11.864, 20.852], [-7.276, 11.862, 23.368], [-5.261, 10.695, 25.031], [-7.275, 9.531, 26.355], [-9.283, 13.021, 19.611], [-9.286, 15.342, 20.85], [-9.288, 15.342, 23.367], [-7.276, 14.183, 25.043], [-9.292, 13.019, 26.363], [-11.29, 16.502, 19.61], [-11.303, 18.833, 20.835], [-11.306, 18.833, 23.354], [-9.29, 17.672, 25.031], [-11.302, 16.508, 26.358], [-9.682, -7.147, 16.237], [-6.588, -5.898, 16.288], [-9.254, -3.852, 16.315], [-11.894, -1.86, 16.289], [-6.171, -2.553, 16.294], [-8.804, -0.527, 16.217], [-11.466, 1.454, 16.257], [-3.121, -1.289, 16.295], [-5.728, 0.736, 16.291], [-8.433, 2.764, 16.261], [-11.05, 4.786, 16.312], [-0.008, 0.021, 16.289], [-2.661, 1.996, 16.227], [-5.326, 4.037, 16.325], [-7.974, 6.056, 16.273], [-2.279, 5.341, 16.266], [-4.876, 7.37, 16.266], [-7.562, 9.358, 16.203], [-4.482, 10.651, 16.304], [-8.481, -5.563, 14.724], [-5.519, -4.335, 14.714], [-8.075, -2.393, 14.721], [-10.763, -0.336, 14.711], [-5.016, -1.037, 14.729], [-7.6, 1.041, 14.711], [-10.351, 3.032, 14.721], [-1.897, 0.169, 14.718], [-4.626, 2.312, 14.722], [-7.18, 4.276, 14.726], [-9.886, 6.282, 14.727], [-8.896, -8.94, 14.722], [-1.531, 3.585, 14.704], [-4.219, 5.532, 14.722], [-6.783, 7.536, 14.706], [-11.118, -3.622, 14.725], [-3.716, 8.926, 14.724], [-6.34, 10.941, 14.716], [-13.418, 1.712, 14.728], [-9.669, -7.156, 13.194], [-6.591, -5.9, 13.168], [-9.255, -3.854, 13.148], [-11.901, -1.864, 13.167], [-6.169, -2.545, 13.165], [-8.809, -0.536, 13.203], [-11.469, 1.466, 13.186], [-3.126, -1.286, 13.164], [-5.721, 0.728, 13.166], [-8.426, 2.768, 13.182], [-11.048, 4.788, 13.154], [-0.009, 0.016, 13.17], [-2.672, 1.997, 13.199], [-5.329, 4.039, 13.139], [-7.988, 6.049, 13.175], [-2.276, 5.355, 13.176], [-4.869, 7.364, 13.179], [-7.558, 9.364, 13.206], [-4.472, 10.651, 13.156], [-10.388, -5.385, 10.2], [-7.314, -4.1, 10.2], [-9.964, -2.081, 10.2], [-12.614, -0.061, 10.2], [-6.89, -0.796, 10.2], [-9.54, 1.224, 10.2], [-12.19, 3.243, 10.2], [-3.816, 0.49, 10.2], [-6.466, 2.509, 10.2], [-9.116, 4.528, 10.2], [-7.738, -7.405, 10.2], [-0.742, 1.775, 10.2], [-3.392, 3.794, 10.2], [-6.042, 5.814, 10.2], [-8.692, 7.833, 10.2], [-2.968, 7.099, 10.2], [-5.618, 9.118, 10.2], [-4.24, -2.815, 10.2], [-5.194, 12.423, 10.2], [-8.48, -5.63, 8.653], [-5.406, -4.345, 8.653], [-8.056, -2.326, 8.653], [-10.706, -0.306, 8.653], [-4.982, -1.04, 8.653], [-7.632, 0.979, 8.653], [-10.282, 2.999, 8.653], [-1.908, 0.245, 8.653], [-4.558, 2.264, 8.653], [-7.208, 4.284, 8.653], [-9.858, 6.303, 8.653], [-8.904, -8.935, 8.653], [-1.484, 3.549, 8.653], [-4.134, 5.569, 8.653], [-6.784, 7.588, 8.653], [-11.13, -3.611, 8.653], [-3.71, 8.874, 8.653], [-6.36, 10.893, 8.653], [-13.355, 1.714, 8.653], [-10.388, -5.385, 7.098], [-7.314, -4.1, 7.098], [-9.964, -2.081, 7.098], [-12.614, -0.061, 7.098], [-6.89, -0.796, 7.098], [-9.54, 1.224, 7.098], [-12.19, 3.243, 7.098], [-3.816, 0.49, 7.098], [-6.466, 2.509, 7.098], [-9.116, 4.528, 7.098], [-7.738, -7.405, 7.098], [-0.742, 1.775, 7.098], [-3.392, 3.794, 7.098], [-6.042, 5.814, 7.098], [-8.692, 7.833, 7.098], [-2.968, 7.099, 7.098], [-5.618, 9.118, 7.098], [-4.24, -2.815, 7.098], [-5.194, 12.423, 7.098]]}}], "notes_on_the_results": {"notes": ["the contact's top layer has distorted, by up to 0.09 Å, as in a charge density wave that fits this cell or by the sheet's pull, while the slab's bottom was held flat, so the barriers and the step in the vacuum level include any change that this makes in the contact", "the sheet is polar, so its ionisation energy and affinity are those of the side that faces the contact; on the free sheet's far side the vacuum level differs from that side's by +1.36 eV, in r²SCAN", "in the slab's own method the sheet's valence edge lies at −0.05 eV from the Fermi level, so with 0.1 eV of smearing holes enter that band and hold the Fermi level there; the hole barrier uses HSE06's edge with its spin–orbit shift, which lies at −0.15 eV from that one"]}, "run_times": ["starting structure from the learned potential PET-MAD (179 atoms): 62 s on 16 vCPUs (AMD EPYC).", "r²SCAN+rVV10 relaxation in our DFT code (179 atoms): 2,776 s on 60 vCPUs (AMD EPYC).", "r²SCAN+rVV10 single point in our DFT code (179 atoms): 644 s on 60 vCPUs (Intel Xeon).", "r²SCAN+rVV10 single points on the whole and its two parts in our DFT code (179 atoms): 533 s on 60 vCPUs (AMD EPYC)."]}